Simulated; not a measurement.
{"formula": "Ti2Nb2C3", "space_group": "C2/m", "property": "Bader charges", "method": {"name": "r²SCAN, with Bader's analysis of the density", "program": "our DFT code", "known_error": "In our tests on over 100 crystals, our DFT code's and VASP's mean charges of an element differed by 0.01 e in the median, and by about 0.3 e at most, in perchlorates, where our DFT code's match a calculation with all the electrons."}, "notes": ["Sites are numbered by element in the order of the structure's list, and are given only where an element's atoms differ by 0.05 e or more.", "A Bader charge is not an oxidation state: in a salt it's usually smaller, and in an alloy it also counts how the atoms share the space.", "Our own script averages the atoms' charges, and gives any maximum of the density on a bond between two like atoms of a non-metal or metalloid to those atoms.", "Electrons between the atoms, as in an electride, count as an atom's unless the density has a maximum there."], "values": {"mean_charges_e": {"Ti": 1.62, "Nb": 1.26, "C": -1.92}, "charges_of_unlike_sites_e": {"C1": -1.98, "C2": -1.89}, "mean_basin_volumes_Å3": {"Ti": 9.0, "Nb": 14.8, "C": 12.3}}, "structure": {"cell": {"a": 10.194, "b": 3.116, "c": 5.384, "beta": 99.59}, "sites": [["Ti", "4i", 0.3736, 0, 0.1106], ["Nb", "4i", 0.1313, 0, 0.3661], ["C", "2a", 0, 0, 0], ["C", "4i", 0.2501, 0, 0.7535]], "relaxed_in": "r²SCAN", "starting_structure": "a calculated one from the Alexandria database"}, "ground_state": {"method": "r²SCAN", "program": "our DFT code", "energy_above_hull_meV_per_atom": 11, "magnetic_order": "none"}, "run_times": {"this_property": ["Our DFT code, r²SCAN single point with Bader charges (7 atoms, 1,024 k-points): 24 s on 4 vCPUs (AMD EPYC)."]}}